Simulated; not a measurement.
{"formula": "BaPdIn2Sn", "space_group": "I4mm", "property": "Mössbauer parameters", "of": {"nucleus": "119Sn"}, "method": {"name": "r²SCAN", "program": "dft", "known_error": "In our tests its isomer shifts missed 27 measured ones by 0.12 mm/s on average, and its splittings were typically a quarter off, and too large for tin(II)."}, "notes": ["The parameters are for atoms at rest. The splitting has the sign of eQVzz, for the excited nucleus's tabulated quadrupole moment Q of −132 mb (Stone, IAEA, INDC(NDS)-0833, 2021).", "The isomer shift is against CaSnO₃ or SnO₂, from the density at the nucleus by a straight line that is fitted to measured shifts. How well it ranks similar crystals hasn't been tested.", "Spin–orbit coupling is left out, which can move the gradients at and beside In and Sn. In our tests it moved some heavy elements' by next to nothing, and Bi's in Bi₂Se₃ by over half."], "structure": {"cell": {"a": 4.792, "c": 11.825}, "sites": [["Ba", "2a", 0, 0, 0], ["Pd", "2a", 0, 0, 0.366], ["In", "4b", 0, 0.5, 0.2578], ["Sn", "2a", 0, 0, 0.5929]], "relaxed_in": "r²SCAN", "starting_structure": "a calculated one from the Open Quantum Materials Database"}, "values": {"sites": {"Sn": {"isomer_shift_mm_per_s": 2.15, "quadrupole_splitting_mm_per_s": 0.11, "Vzz_1e21_V_per_m2": -1.29, "asymmetry": 0, "Vzz_axis": "along c (towards a neighbouring Pd)"}}}, "ground_state": {"method": "r²SCAN", "program": "dft", "energy_above_hull_meV_per_atom": 0, "magnetic_order": "none"}, "notes_on_the_results": {"notes": ["At Sn, a coarser mesh of k-points changes the quadrupole splitting by 0.01 mm/s.", "By Löwdin's projections, Sn's valence shell holds 1.37 s and 2.72 p electrons, of which the p orbital along the axis of Vzz holds 0.91 electrons, and the two across it 0.90 each on average. These counts move charge from anions to cations, so they compare only between sites with like neighbours, and to about 0.03 electron. So small an imbalance says little about the gradient. In a few test crystals an s electron was worth about +3.6 mm/s of shift, and a p electron −0.4."]}, "run_times": {"this_property": ["r²SCAN single point with electric field gradients, 2 runs (5 atoms): 22 s (1,600 k-points) and 36 s (3,087 k-points) on 4 vCPUs (AMD EPYC).", "r²SCAN single point (5 atoms, 864 k-points): 41 s on 4 vCPUs (AMD EPYC).", "Together these used 6.6 vCPU-minutes."]}}